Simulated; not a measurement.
{"property": "binding of a point defect to a dislocation", "host": "BAs", "host_structure": "zinc-blende", "dislocation": "90° Shockley partial", "burgers_vector": "1/6⟨112⟩, 1.95 Å long", "line": "⟨110⟩", "glide_plane": "{111}", "core": "As core", "form": "glide set, with the double-period reconstruction", "defect": "Cd in place of B", "series": ["Substitutes for B, and its vacancy, at the 90° Shockley partial (As core; double period) in BAs, by defect", "Cd in place of B at the dislocations of BAs, by dislocation"], "definition": "The defect's energy in the perfect crystal less that at its best place found at the core, each over the same cell without it, so that a positive value means attraction. The defect is defined by the atoms added and removed, and may take any shape. The main value has the Fermi level 15% of the way up each method's own gap, which is about as near to the middle as the clean cores stay neutral in both r²SCAN and HSE06, and on each side the charge that HSE06 makes stable there, among those found. The cores' own bands keep their filling.", "cell": "A periodic cell of 576 atoms, 13.5 Å long along the line, has two straight dislocations of opposite sign, joined by a ribbon of intrinsic stacking fault. Each lies 17 Å from the nearest other, and the cell was strained to cancel its mean stress, except along the line. The two cores are chemically unlike, and can carry opposite charges, which shifts each one's electrostatic potential. One dislocation takes the defect.", "method": "Plane-wave PAW DFT in our DFT code, at 0 K, with no vibrations or spin–orbit coupling. Every run has a cutoff of 330 eV (the middle of its fade, and below the program's default for many elements), with our DFT code's larger frozen core for As, and Gaussian smearing of 0.01 eV. r²SCAN relaxed the structures, at its own lattice. The values in HSE06 and a dielectric-dependent r²SCAN hybrid (10.7% exact exchange, which is 1/ε∞ in r²SCAN) are single points on those. Each supercell's energy follows our DFT code's search for lower electronic states, magnetic ones included. The reference is a perfect supercell of 576 atoms with the same length along the line. Forces are under 0.02 eV/Å, at the k-point (¼, ¼, ¼). Charged cells have Kumagai and Oba's correction, with r²SCAN's static permittivity (a mean of 9.4), and the two cells are aligned by the potential at the atoms farthest from the cores. A charge counts only where our own test finds its carriers bound to the defect, and not spread through the cell or along a core. A carrier that only a hybrid's own relaxation would trap is missed.", "search": "At the core the learned potential PET-MAD made 65 relaxations, from unlike sites and from random leaps. At each charge of the main search another learned potential relaxed 45 starts. DFT relaxed 25 structures: the lowest of those and some sites picked for their strain or bonding, and at other charges its own lowest and some with a bond opened. The perfect crystal was searched likewise, with 7 in DFT.", "known_errors": "This kind of calculation missed its small check against measurements. In Si, r²SCAN binds neutral O 44% and neutral B 90% more strongly than measured, and neutral Au 53% more weakly, though measurements average over sites. A weaker check of sites, mostly against images of nitride alloys, passed with 9 of 10: in eight cases in GaN, AlN and diamond (four from one experiment) r²SCAN puts the solute on the observed side of the core, as its size alone would, and in GaN it picks the dislocation that gathers more Al, but not the one that gathers more Mg. Binding energies in other hosts, and the charge levels, are unchecked. In 15 repeats, a cell with 1.8 times the atoms changed r²SCAN's binding by 0.025 eV (3%) on average, and by up to 0.08 eV (20%) for a charged dopant in GaAs. In 5, a longer line changed it by 0.016 eV (1%) on average. In 29 random cases, two searches from different seeds, one twice as wide and neither with exchanges of atoms, gave main values within 0.05 eV in 25. For a vacancy and an interstitial in SiC they differed by 0.6 and 0.7 eV (19 and 66%). In 6 cases the energy at some charge differed by over 0.1 eV, so the other charges and the levels are less sure. On 67 bindings in 14 semiconductors, r²SCAN in VASP differed by 0.024 eV (2%) on average, and at most by 0.18 eV (43%), for Cu in InP. That leaves out five in which VASP ended in another spin state, and those in which it gave no value. In 58 tests of r²SCAN, PBEsol and RPBE on small cells, these settings gave forces within 0.5% of those at 600 eV with the default cores.", "doubts": ["A charged defect's binding here includes the electrostatic potential of a charged line, which depends on the distance to the other core, and in a real crystal on its screening."], "charge": {"at_the_core": -1, "in_the_perfect_crystal": -1}, "binding_energy_eV": {"r²SCAN": 2.44, "HSE06": 2.49, "dielectric-dependent r²SCAN hybrid": 2.51}, "agreement": "All find attraction. They span 0.07 eV, or 3% of their mean size.", "by_charge": {"+3": {"r²SCAN at the core": "not calculated", "r²SCAN in the perfect crystal": "leaves holes in a band"}, "+2": {"r²SCAN at the core": "not calculated", "r²SCAN in the perfect crystal": "leaves holes in a band"}, "+1": {"r²SCAN at the core": "leaves holes in a band", "r²SCAN in the perfect crystal": "4 As at 2.39–2.41 Å, 0.0 μB"}, "0": {"r²SCAN at the core": "leaves holes in a band", "r²SCAN in the perfect crystal": "4 As at 2.39–2.41 Å, 1.0 μB"}, "−1": {"r²SCAN at the core": "4 As at 2.44–2.48 Å, 0.0 μB", "r²SCAN in the perfect crystal": "4 As at 2.39 Å, 0.0 μB", "binding_eV": {"r²SCAN": 2.44, "HSE06": 2.49}}, "−2": {"r²SCAN at the core": "5 As at 2.42–2.88 Å, 1.0 μB, but not stable while the clean core is neutral, so the core itself may hold these carriers", "r²SCAN in the perfect crystal": "not calculated"}, "−3": {"r²SCAN at the core": "4 As at 2.44–2.49 Å, 0.0 μB, but not stable while the clean core is neutral, so the core itself may hold these carriers", "r²SCAN in the perfect crystal": "not calculated"}}, "charge_levels": {"about": "Transitions between the charges that count, in eV above the perfect crystal's valence edge, so with no shallow, hydrogen-like ones. HSE06 has only the charges that r²SCAN makes stable, or nearly so, in or near its gap, at the core or in the crystal. The core's are given only within the window in which the clean core stays neutral, as judged by the clean array's bands and by opening a bond to trap two carriers. Here it's narrowed by a deeper trap, which separate runs found by relaxing a guest's charged form without the guest.", "r²SCAN": {"crystal's_gap": 1.4, "in_the_perfect_crystal": {"0/−1": 0.16}, "window": [0.11, 0.23], "at_the_core": "none found", "binding_eV_with_the_Fermi_level_at_the_window's_ends": [2.39, 2.44]}, "HSE06": {"crystal's_gap": 1.84, "in_the_perfect_crystal": {"0/−1": 0.25}, "window": [0.13, 0.6], "at_the_core": "none found", "binding_eV_with_the_Fermi_level_at_the_window's_ends": [2.37, 2.49]}}, "by_place": {"about": "r²SCAN's binding at each unlike place that it relaxed, with the charge −1 there and in the perfect crystal. It leaves out 2 where the defect didn't hold that charge or the other dislocation changed, which may be lower.", "columns": ["x from the core's middle (Å)", "y", "the clean site's volume (% over the crystal's)", "nearest atoms", "binding (eV)"], "rows": [[2.1, 2.6, 9.9, "4 As at 2.44–2.48 Å", 2.44], [0.2, -0.1, 1.9, "5 As at 2.44–2.82 Å", 2.26], [-0.9, 2.6, 7.4, "4 As at 2.44–2.46 Å", 2.17], [-0.9, 2.6, 7.6, "4 As at 2.44–2.45 Å", 2.03], [-0.4, 0.1, 1.2, "4 As at 2.39–2.48 Å", 1.64], [9.1, 8.4, 0.3, "4 As at 2.39–2.40 Å", 0.06, "between the dislocations"], [-2.7, -2.4, -4.3, "4 As + 1 B at 2.41–2.89 Å", -0.23]]}, "structures_in_r²SCAN": {"about": "Of the main states. Atoms are given in Å from the guest, with z along the line, and at the core y normal to {111}. The crystal's nearest neighbours are 2.07 Å apart. A Löwdin charge depends on its basis, and suits only a comparison of the two places.", "clean_core": {"period_ang": 6.77, "in_6.77_ang_of_line": {"rings_of_3_4_5_or_7_atoms": {"5": 4, "7": 8}, "atoms_without_their_four_usual_neighbours": {"As bonded to 1 As and 3 B": 4}}, "shortest_and_longest_bonds_ang": {"B–As": [2.02, 2.24], "As–As": [2.54, 2.55]}, "least_and_greatest_bond_angle_deg": [94, 134]}, "at_the_core": {"ang_from_the_core's_middle": 3.3, "side": "away from the extra half-plane (stretched)", "clean_site's_Voronoi_volume_percent_over_the_crystal's": 9.9, "clean_site's_neighbours": {"As": 4}, "electron's_potential_energy_at_the_clean_site_over_the_far_atoms'_eV": -0.93, "nearest_atoms": "4 As at 2.44–2.48 Å", "ang_off_its_site": 0.17, "host_atoms_that_moved_over_0.3_bonds": 0, "Lowdin_charge_e": 1.3, "moment_added_to_the_cell_muB": 0.0, "charge_correction_eV": 0.09, "atoms": ["Cd 0.00 0.00 0.00", "As -2.34 -0.70 0.11", "As 1.46 -0.61 -1.87", "As 1.43 -0.59 1.91", "As 0.10 2.48 0.01", "B 0.28 0.18 -3.40", "B -3.01 0.10 -1.67", "B 0.27 0.18 3.46", "B 1.59 -2.62 1.70", "As 0.79 -3.42 -0.14", "B -3.03 0.10 1.82", "B -0.89 3.03 -1.69", "B -0.89 3.02 1.73", "B 1.74 -2.65 -1.79", "B 2.11 3.04 0.01"]}, "in_the_perfect_crystal": {"nearest_atoms": "4 As at 2.39 Å", "ang_off_its_site": 0.01, "host_atoms_that_moved_over_0.3_bonds": 0, "Lowdin_charge_e": 1.34, "moment_added_to_the_cell_muB": 0.0, "charge_correction_eV": 0.09, "atoms": ["Cd 0.00 0.00 0.00", "As 1.14 -0.81 1.94", "As 1.14 -0.81 -1.94", "As -2.25 -0.81 0.00", "As 0.01 2.39 0.00", "B 0.03 -0.02 -3.45", "B 0.03 -0.02 3.45", "B -3.01 -0.02 -1.72", "B -3.01 -0.02 1.72", "B -0.98 2.84 -1.72", "B -0.98 2.84 1.72", "B -2.01 -2.83 0.00", "B 2.00 2.84 0.00", "B 3.01 -0.02 -1.74", "B 1.02 -2.83 -1.74", "B 1.02 -2.83 1.75", "B 3.01 -0.02 1.75"]}}, "run_times": ["r²SCAN relaxation of the host alone in the dipole's cell, with a search for lower electronic states, in our DFT code (576 atoms): 20 s on one H100.", "a search of a defect's sites and shapes, with the learned potential PET-MAD, 2 runs (576 atoms): 361 to 422 s each on 16 vCPUs (AMD EPYC).", "r²SCAN relaxation of the defect in the dipole's cell, with a search for lower electronic states, in our DFT code, 25 runs (576 atoms): 22 to 59 s each on one H100.", "relaxations with a learned potential, and not DFT, 10 runs (576 atoms): 3 to 10 s each on one shared H100.", "r²SCAN relaxation of the host after the guest has left, in the dipole's cell, with a search for lower electronic states, in our DFT code, 3 runs (576 atoms): 24 to 30 s each on one H100.", "HSE06 single point of the defect in the dipole's cell, with a search for lower electronic states, in our DFT code, 3 runs (576 atoms): 34 to 42 s each on one H100.", "HSE06 single point of the host alone in the dipole's cell, with a search for lower electronic states, in our DFT code (576 atoms): 34 s on one H100.", "r²SCAN relaxation of carriers that the clean core traps, in the dipole's cell, with a search for lower electronic states, in our DFT code, 2 runs (576 atoms): 22 s each on one H100.", "HSE06 single point of carriers that the clean core traps, in the dipole's cell, with a search for lower electronic states, in our DFT code (576 atoms): 34 s on one H100.", "dielectric-dependent r²SCAN hybrid single point of the defect in the dipole's cell, with a search for lower electronic states, in our DFT code (576 atoms): 45 s on one H100.", "dielectric-dependent r²SCAN hybrid single point of the host alone in the dipole's cell, with a search for lower electronic states, in our DFT code (576 atoms): 42 s on one H100.", "r²SCAN relaxation of the host alone in the perfect supercell, with a search for lower electronic states, in our DFT code (576 atoms): 20 s on one H100.", "r²SCAN relaxation of the defect in the perfect supercell, with a search for lower electronic states, in our DFT code, 7 runs (576 atoms): 20 to 45 s each on one H100.", "HSE06 single point of the defect in the perfect supercell, with a search for lower electronic states, in our DFT code, 3 runs (576 atoms): 38 to 77 s each on one H100.", "HSE06 single point of the host alone in the perfect supercell, with a search for lower electronic states, in our DFT code (576 atoms): 38 s on one H100.", "dielectric-dependent r²SCAN hybrid single point of the defect in the perfect supercell, with a search for lower electronic states, in our DFT code (576 atoms): 48 s on one H100.", "dielectric-dependent r²SCAN hybrid single point of the host alone in the perfect supercell, with a search for lower electronic states, in our DFT code (576 atoms): 47 s on one H100."]}